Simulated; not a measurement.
{"formula": "Ag2ZnF6", "space_group": "P2_1/c", "property": "electric field gradients and quadrupole couplings", "method": {"name": "r²SCAN", "program": "dft", "known_error": "In our tests on 74 crystals, none a known magnet or with a U, 83 quadrupole couplings lay typically 10% from the measured ones, but small ones can be far off, and in four salts with nearly degenerate d orbitals Fe's Mössbauer splittings were mostly 1.6 to 3 times too large."}, "notes": ["The gradients are for atoms at rest. Vzz is the tensor's principal value of largest size. A coupling is the size of eQVzz/h, for the isotope's tabulated quadrupole moment Q (Stone, IAEA, INDC(NDS)-0833, 2021). A site's number counts its element's sites in the structure's order.", "The gradients are those of the magnetic state, whose order, uneven filling of the orbitals or slight distortion can give a site a gradient or an asymmetry that the structure's symmetry forbids. Where it makes a site's atoms differ, the largest is given. An NQR line leaves out the hyperfine field of that order, which would split it.", "The remaining notes are on the crystal's structure and ground state.", "r²SCAN can choose the wrong magnetic order, or give one to a crystal that really has none."], "caution": "Some of these results are doubtful; see the notes after them.", "values": {"sites": {"Ag": {"Vzz_1e21_V_per_m2": -18.0, "asymmetry": 0.3}, "Zn": {"Vzz_1e21_V_per_m2": 4.79, "asymmetry": 0.59, "Vzz_axis": "at 86° to its shortest bond (to F)", "isotope": "67Zn", "quadrupole_coupling_size_MHz": 14.1, "highest_NQR_line_MHz": 4.0}, "F1": {"Vzz_1e21_V_per_m2": -9.98, "asymmetry": 0.81}, "F2": {"Vzz_1e21_V_per_m2": 8.72, "asymmetry": 0.64}, "F3": {"Vzz_1e21_V_per_m2": 12.1, "asymmetry": 0.93}}}, "structure": {"cell": {"a": 5.507, "b": 5.167, "c": 10.424, "beta": 118.04}, "sites": [["Ag", "4e", 0.3049, 0.0658, 0.8128], ["Zn", "2a", 0, 0, 0], ["F", "4e", 0.0221, 0.2398, 0.363], ["F", "4e", 0.262, 0.695, 0.4555], ["F", "4e", 0.3526, 0.1478, 0.1827]], "relaxed_in": "r²SCAN", "starting_structure": "a calculated one from the Alexandria database"}, "ground_state": {"method": "r²SCAN", "program": "dft", "energy_above_hull_meV_per_atom": 70, "magnetic_order": "antiferromagnetic"}, "notes_on_the_results": {"notes": ["Where the asymmetry is near 1, Vzz's sign and axis say little.", "The remaining notes are on the crystal's structure and ground state.", "Without a U, the gap in r²SCAN of a compound with moments on an open d shell can be several times too narrow."]}, "run_times": {"this_property": ["r²SCAN single point with electric field gradients (36 atoms, 80 k-points, spin-polarised): 74 s on 16 vCPUs (AMD EPYC)."]}}